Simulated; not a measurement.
{"step": "Co(CH2CHCH2)(CO)3* → Co(CH2CHCH2)(CO)2* + CO*", "covered_by": "H*, 12 in the cell, or 8.1 a nm²", "face": "CoSi₂(111)", "about": "Part of a network of reactions for the thermal atomic layer deposition of CoSi2 on itself. The slab was cut from the crystal at rev-vdW-DF2's lattice (a = 5.349 Å), and is 10.7 Å thick, with its lowest 50% of atoms held and Si outermost. In rev-vdW-DF2 it had the lowest surface energy of 18 endings of 9 low-index faces that aren't polar, each in its smallest cell, at chemical potentials midway between those of the film's equilibria with its two neighbouring solids. In rev-vdW-DF2's tests of this slab with Cl, CO and an adatom, a finer k-mesh than the energies' moved an energy of adsorption by up to 0.02 eV (1.6%), a wider cell (where the site was the same) by 0.01 eV (1.2%), and more held layers by 0.09 eV (7.5%), where the percentages are of those energies' mean size.", "method": "Plane-wave PAW DFT in our DFT code. rev-vdW-DF2 made the structures and vibrations, from starts that learned potentials proposed, and r²SCAN+rVV10, optB88-vdW and RPBE are single points on those structures. optB88-vdW is close kin to rev-vdW-DF2, so their agreement shows little. RPBE has no dispersion, so it binds large fragments too weakly, to the slab and to each other. A star marks what is adsorbed. Energies are electronic, with no zero-point energy unless they say so. PET-MAD ran with D3 dispersion. The slab is Co48Si96, with its lowest 72 atoms held, in a cell of 1.49 nm² by 30 Å, with a dipole correction. Its k-mesh is 2×2 shifted for structures and 3×3 shifted for energies, which are extrapolated from a Gaussian smearing of 0.2 eV. Each energy had a search for lower electronic states. rev-vdW-DF2's also tested for a magnet, and the other methods have spin only where it found one. In a bond or a structure the slab's atoms are marked (s) and the layer's (l), and z is from the slab's highest atom under the layer alone. Atoms count as bonded within 1.22 times the sum of their covalent radii plus 0.1 Å, and hollows of different stacking aren't told apart. Wavenumbers are with the slab held still, so by the reduced mass the stretch of a bond to one of its atoms is too low, by up to about half where that atom is much the lighter. The layer is held still too, so the stretch of a heavy atom's bond to one of its light atoms can be several times too low. The layer's copies are spectators, and whatever the equation names is added to them. Every structure has that same count, which stay whole on the slab but are arranged anew, and its energy is taken against the layer alone, as its own search arranged it, which needn't be the lowest way. What is added can squeeze the spectators into the rest of a small cell, which can cost more than on a wide face at this coverage. Only a metal atom that is added, bare or in a complex, may bond to spectators, and not if one of its ligands is their like. Any other bond to one counts as another species, and so as another step. Whether such a layer would form, or last at a process's temperature, isn't tested here. Each reactant and product is at its lowest found, in a cell of its own with the whole layer. But Co(CH2CHCH2)(CO)3* was sought by landing the free molecule, so a lower form may lie behind a barrier. A path may pass through such a form, and the values still count from the given one.", "the_layer_alone_in_rev-vdW-DF2": {"copies_by_their_bonds": {"H to 1 Co and 1 Si": 12}}, "search": "The learned potential PET-MAD began 18 scans and 40 guesses with the bonds half made, tried tops in 160 further arrangements of the spectators, and refined the lowest. Another search began from a low pose of Co(CH2CHCH2)(CO)3* that DFT had relaxed. DFT tried only the lowest few paths, and a lower one may exist. Moves between sites, of the spectators too, are taken to be faster than the step.", "known_errors": ["Against 15 barriers of small molecules on Ru, Rh, Ir and NiAl, derived from measurements (three are those of functionals that match molecular beams, one of them RPBE), the mean absolute error was 0.41 eV (46% of the mean size) in rev-vdW-DF2, 0.50 (55%) in r²SCAN+rVV10, 0.35 (39%) in optB88-vdW and 0.16 (18%) in RPBE. On average rev-vdW-DF2 put the 7 from the gas 0.56 eV (77%) too low, the 5 splittings on the surface 0.29 eV (31%) too low and the 3 recombinations 0.28 eV (22%) too high. In rev-vdW-DF2, 29 differences between them of over 0.2 eV (0.87 on average) were 58% off, and 86% had the right sign. So rev-vdW-DF2 missed our pass mark (0.2 eV and 25%, with differences under 50% off and 85% right in sign). RPBE met it. Trends between faces are barely tested. No measured case had a halogen, a precursor or a large ligand, or was on Mo or a silicide.", "In all 26 whole reactions that were checked against tabulated enthalpies (of metal halides, carbonyls and RuO₄), all four methods put the way from the gaseous precursor to the film too far uphill, by a mean 1.6 to 1.9 eV a molecule (47% to 57% of the mean size). Their spread doesn't show this error, and how it's shared among the steps is unknown.", "That check is of clean faces. Among spectators only two values were checked, water's binding among O on Ru and CO's barrier to burning among O on Rh (with 0.44 of a layer, against the measured 0.5), and the mean absolute error was 0.18 eV (20% of the mean size) in rev-vdW-DF2, 0.33 (37%) in r²SCAN+rVV10, 0.18 (21%) in optB88-vdW and 0.27 (30%) in RPBE. These are too few for a pass.", "A lower arrangement may exist. A fragment that is no step's reactant has seldom had such a start.", "Of 161 random states and tops on covered faces, a search twice as long from another seed found one lower by over 0.1 eV for 29 (18%), by 1.12 eV at most, and only a higher one for 25. It found one for 1 of the 2 that had none.", "In 14 random cases with no spin in the narrower cells, VASP's r²SCAN+rVV10 gave the saddles' heights over their two ends within 0.008 eV of this program's on average (1.0% of their mean size), and 0.04 eV at worst."], "outcome": "The top is a saddle that was converged on DFT's forces, with a negative curvature along its mode. DFT relaxations from its two sides gave the structures before and after it. Those could stop at 0.05 eV/Å, so either may be a shelf and no true minimum.", "top_above_the_reactants_eV": {"covered": {"rev-vdW-DF2": 0.21, "r²SCAN+rVV10": 0.25, "optB88-vdW": 0.21, "RPBE": 0.24, "range": "0.04 eV, 18% of their mean size (0.04 eV without RPBE)"}, "clean": {"rev-vdW-DF2": 0.27, "r²SCAN+rVV10": 0.1, "optB88-vdW": 0.43, "RPBE": 0.84}}, "top_above_the_free_molecule_eV": {"covered": {"r²SCAN+rVV10": -0.95, "optB88-vdW": -1.31, "RPBE": 0.59, "signs": "differ, but only by RPBE's"}, "clean": {"rev-vdW-DF2": -0.29, "r²SCAN+rVV10": -0.52, "optB88-vdW": -0.26, "RPBE": 1.13}}, "rise_of_the_top_from_the_clean_face_eV": {"r²SCAN+rVV10": -0.42, "optB88-vdW": -1.05, "RPBE": -0.53, "signs": "agree"}, "rates": {"about": "By transition-state theory, at kT/h over the highest in free energy of the top and the two sides, with no tunnelling, diffusion or count of equivalent paths. Where two fragments meet, a constant is per site, and is to be multiplied by both coverages. The adsorbate's atoms vibrate harmonically on a rigid slab, with imaginary modes and those under 50 cm⁻¹ raised to that, which understates the entropy of what is loosely bound. They leave out the layer's own vibrations and the entropy of its arrangements. The products apart have no energy here, so no rise to them is counted.", "°C": [200, 300, 400], "forward": {"rev-vdW-DF2_zero_point_change_to_the_top_eV": -0.03, "rev-vdW-DF2_prefactor_over_the_top_at_300_°C_per_s": "5.6e+12", "log10_rate_constant_per_s": {"rev-vdW-DF2": [10.8, 11.1, 11.4], "r²SCAN+rVV10": [10.4, 10.8, 11.1], "optB88-vdW": [10.7, 11.1, 11.4], "RPBE": [10.5, 10.9, 11.2], "range": [0.4, 0.3, 0.3], "range_without_RPBE": [0.4, 0.3, 0.3]}}, "from_the_gas": {"about": "Of an ideal gas that is trapped at every collision, and then either leaves or takes this step, on 15 sites a nm². It assumes a free way to where the path begins, which may be a ready hole in the layer, so the real chance may be orders of magnitude lower.", "collisions_per_site_and_s_at_10_Pa": [6000.0, 5400.0, 5000.0], "log10_chance_per_collision_if_the_way_in_is_free": {"rev-vdW-DF2": [0.0, 0.0, 0.0], "r²SCAN+rVV10": [0.0, 0.0, -0.2], "optB88-vdW": [0.0, 0.0, 0.0], "RPBE": [-13.3, -12.1, -11.2], "range": [13.3, 12.1, 11.2], "range_without_RPBE": [0.0, 0.0, 0.2]}}}, "in_rev-vdW-DF2": {"apart": {"Co(CH2CHCH2)(CO)3*": "Co to 1 Si; C to 1 Si (×2)"}, "along_the_path": {"before": {"eV_against_the_top_on_the_structures_mesh": -0.22, "parting_Co1–C14_Å": 2.02, "bonded": "Co to 1 Si; C to 1 Si (×2)"}, "top": {"eV_against_the_top_on_the_structures_mesh": 0.0, "parting_Co1–C14_Å": 2.98, "bonded": "Co to 1 Co and 2 Si; C to 1 Si (×2)"}, "after": {"eV_against_the_top_on_the_structures_mesh": -0.96, "parting_Co1–C14_Å": 3.61, "bonded": "Co to 1 Co and 2 Si; C to 1 Si; C to 1 Co"}}, "at_the_top": {"bonds_to_the_slab_Å": {"Co1–Si(s)": [2.29, 2.84], "Co1–Co(s)": [2.66], "C2–Si(s)": [1.94], "C14–Si(s)": [1.83]}, "own_bonds_Å": {"Co1–C5": 2.19, "C2–C5": 1.5, "Co1–C7": 2.15, "C5–C7": 1.39, "Co1–C10": 1.76, "C10–O11": 1.16, "Co1–C12": 1.75, "C12–O13": 1.16, "C14–O15": 1.17}, "bader_charge_e": -1.52, "bader_charges_e": {"Co1": 0.34, "C2": -0.58, "C5": -0.1, "C7": -0.09, "C10": 0.88, "O11": -1.14, "C12": 0.86, "O13": -1.13, "C14": 0.39, "O15": -1.08}, "work_function_eV": {"the_layer_alone": 4.3, "with_it": 4.8}, "wavenumbers_cm-1": "62i 49 65 83 89 101 116 125 156 175 191 245 270 308 329 343 356 419 427 432 483 489 516 536 568 721 764 893 940 950 999 1094 1157 1251 1373 1405 1506 1849 1922 1953 2912 2983 3020 3042 3124", "to_the_nearest_spectators_Å": ["H3–H(l) 2.14", "H6–H(l) 2.33", "O15–H(l) 2.50"], "structure_Å": "Co1 0.00 0.00 1.92; C2 2.00 2.17 2.16; H3 2.96 2.64 2.44; H4 1.19 2.74 2.65; C5 1.97 0.72 2.54; H6 2.75 0.11 2.07; C7 1.30 0.16 3.62; H8 0.79 0.79 4.35; H9 1.57 -0.84 3.96; C10 -0.81 -1.42 2.59; O11 -1.41 -2.22 3.18; C12 -0.95 1.30 2.60; O13 -1.59 2.06 3.20; C14 1.51 -2.55 1.65; O15 1.66 -3.14 2.64; Co(s) 0.70 0.35 -0.62; Si(s) -1.44 0.28 0.16; Si(s) 1.67 -1.48 0.17; Si(s) 1.78 2.22 0.24; H(l) 4.37 2.78 0.84; H(l) 5.04 0.35 1.68; H(l) 1.73 -5.44 1.66"}}, "notes": ["Co(CH2CHCH2)(CO)3* is bound differently on the clean face (no bond to the slab), so the two faces' values are of unlike states.", "In RPBE the reactant lies above the free molecule at this structure, so barriers and rates from that state mean little there."], "doubts": ["The barrier to getting through the layer from the gas has no estimate here, and may be what limits this step."], "run_times": ["a search for a fragment's layers with the learned potential PET-MAD (179 atoms): 4,039 s on 16 vCPUs (Intel Xeon).", "anneals by molecular dynamics, and relaxations with a learned potential, and not DFT (156 atoms): 36 s on one shared H100.", "relaxations with a learned potential, and not DFT (156 atoms): 1 s on one shared H100.", "rev-vdW-DF2 relaxation of a slab in our DFT code, 4 runs (156 atoms): 91 to 229 s each on 16 vCPUs (AMD EPYC, Intel Xeon).", "rev-vdW-DF2 single point on a slab in our DFT code, with a search for lower electronic states, 4 runs (156 to 171 atoms): 85 to 2,851 s each on 16 vCPUs (AMD EPYC, Intel Xeon).", "a search for a fragment's poses with the learned potential PET-MAD (159 atoms): 2,189 s on 16 vCPUs (AMD EPYC).", "a search for a step's saddles with the learned potential PET-MAD, 4 runs (159 to 171 atoms): 3,763 to 10,456 s each on 16 vCPUs (AMD EPYC, Intel Xeon).", "a search for a fragment's poses among spectators with the learned potential PET-MAD (171 atoms): 970 s on 16 vCPUs (AMD EPYC).", "rev-vdW-DF2 search for a saddle and its ends in our DFT code, with the learned potential PET-MAD choosing the steps, 3 runs (171 atoms): 2,539 to 5,646 s each on 16 vCPUs (AMD EPYC, Intel Xeon).", "r²SCAN+rVV10 single point on a slab in our DFT code, with a search for lower electronic states, 2 runs (156 to 171 atoms): 879 to 1,052 s each on 16 vCPUs (Intel Xeon).", "optB88-vdW single point on a slab in our DFT code, with a search for lower electronic states, 2 runs (156 to 171 atoms): 81 to 356 s each on 16 vCPUs (AMD EPYC, Intel Xeon).", "RPBE single point on a slab in our DFT code, with a search for lower electronic states, 2 runs (156 to 171 atoms): 118 to 300 s each on 16 vCPUs (Intel Xeon).", "rev-vdW-DF2 force constants of an adsorbate by finite differences in our DFT code, 3 runs (171 atoms): 1,289 to 2,706 s each on 16 vCPUs (Intel Xeon)."]}